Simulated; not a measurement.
{"formula": "AgZn2GaSe4", "space_group": "I-42m", "property": "point defect", "of": {"defect": "Ag vacancy"}, "method": {"name": "HSE06 supercell at one k-point, with the atoms held where r²SCAN left them after a search in PBEsol, and corrected for its size", "program": "VASP 6.6.1, with our DFT code for the band gap and the permittivities, and pydefect 0.10.1 for the correction", "known_error": "This sort of defect wasn't checked systematically, but donors' levels deeper than 0.1 eV were 0.3 eV from measured ones on average, and anion vacancies' 0.5 eV."}, "notes": ["Charges from +1 to −1 were calculated, in a supercell of 48 atoms whose images lie 10.8 Å apart. There, at one mean-value k-point, away from Γ, VASP relaxed eight defect structures with PBEsol, and then, with r²SCAN, the best at each charge that the defect held. A relaxation stops, often at its first step in the second functional, once it is predicted to gain under 4 meV more in the first or 8 meV in the second, and that gain is counted. One that runs out of steps may have up to 50 meV left. The size correction (after Kumagai and Oba) uses a static permittivity of 10.0 to 10.1 by axis.", "Only the nearest neighbours are listed, so longer bonds may be left out.", "The remaining notes are on the crystal's structure and ground state.", "r²SCAN puts Cu's and Ag's filled d levels too high, so such a compound's gap is typically 0.6 to 1.1 eV too narrow, and can close."], "caution": "Some of these results are doubtful; see the notes after them.", "values": {"host_band_gap_eV": 1.84, "stable_charges": [1, -1], "further_charges_may_be_stable": true, "transition_levels": [{"charges": "+1/-1", "above_valence_band_eV": 0.13, "below_conduction_band_eV": 1.7}]}, "structure": {"cell": {"a": 5.823, "c": 11.212}, "sites": [["Ag", "2a", 0, 0, 0], ["Zn", "4d", 0, 0.5, 0.25], ["Ga", "2b", 0, 0, 0.5], ["Se", "8i", 0.2346, 0.2346, 0.3707]], "relaxed_in": "r²SCAN", "starting_structure": "a calculated one from the Materials Project"}, "ground_state": {"method": "r²SCAN", "program": "our DFT code", "energy_above_hull_meV_per_atom": 9, "magnetic_order": "none"}, "notes_on_the_results": {"notes": ["VASP then ran HSE06 on three of the defect's structures and on the perfect cell, with the atoms held. Those are the states that were stable in r²SCAN or might become so, and the hybrid hasn't tested any other charge. The valence-band top is the perfect cell's highest level, moved by r²SCAN's step from its k-point to the true top, and the gap of 1.8 eV is HSE06's by our DFT code.", "As the Fermi level rises through the gap, the defect's charge goes from +1 to −1. (+1/−1) lies 0.13 eV above the valence-band top and 1.70 eV below the conduction-band bottom. It takes more than one electron at once, but there the charge 0 lies 0.07 eV higher by a hydrogen-like estimate, so near that a negative U isn't shown.", "Counting from the valence-band top, the study from r²SCAN's energies, in the same gap, has (0/−1) shallow, about 0.064 eV from the valence-band top by a hydrogen-like model.", "At a charge of −1, its 4 nearest Se (at first 2.62 Å away) move about 0.2 Å inwards. At a charge of +1, one Se atom nearby moves 1.0 Å towards the site, and then has 1 Se at 2.41 Å, 1 Ga at 2.50 Å and 1 Zn at 2.55 Å, while one other Se atom moves 0.9 Å towards the site.", "In HSE06 some of the charge is in a band at a charge of 0, so that state is left out.", "A charge of 0 came out stable in r²SCAN, and here its energy is only an estimate, so the level that skips it may be false.", "The remaining notes are on the crystal's structure and ground state.", "Learned potentials relaxed some other structures of this formula and put them higher, and DFT didn't calculate them, so one may still be lower."]}, "run_times": {"this_property": ["Our DFT code, r²SCAN single point (8 atoms, 75 k-points): 5 s on 4 vCPUs (Intel Xeon 6975P-C).", "Our DFT code, HSE06 single point (8 atoms, 75 k-points): 35 s on 16 vCPUs (AMD EPYC).", "Our DFT code, r²SCAN single point with band energies (8 atoms, 5×5×5 k-mesh, bands at 4 k-points): 9 s on 4 vCPUs (AMD EPYC).", "Our DFT code, r²SCAN DFPT Γ-point phonons, permittivity and Born charges with their ground state (8 atoms, 147 k-points, 8×8×8 k-mesh for the density and further k-points of its own for the field's response): 74 s on 16 vCPUs (AMD EPYC).", "pydefect, finite-size charge corrections, 9 runs: 2 to 3 s each on 4 vCPUs, summing to 19 s.", "Its runs, timed or not, include those on the perfect crystal, and the semilocal search for the defect's structures."]}}